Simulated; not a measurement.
{"formula": "SrAsH", "space_group": "P2_1/m", "property": "Bader charges", "method": {"name": "r²SCAN, with Bader's analysis of the density", "program": "our DFT code", "known_error": "In our tests on over 100 crystals, our DFT code's and VASP's mean charges of an element differed by 0.01 e in the median, and by about 0.3 e at most, in perchlorates, where our DFT code's match a calculation with all the electrons."}, "notes": ["A Bader charge is not an oxidation state: in a salt it's usually smaller, and in an alloy it also counts how the atoms share the space.", "Our own script averages the atoms' charges, and gives any maximum of the density on a bond between two like atoms of a non-metal or metalloid to those atoms."], "structure": {"cell": {"a": 4.382, "b": 4.775, "c": 6.473, "beta": 97.34}, "sites": [["Sr", "2e", 0.2409, 0.25, 0.2534], ["As", "2e", 0.2669, 0.25, 0.7606], ["H", "2e", 0.9634, 0.25, 0.6113]], "relaxed_in": "r²SCAN", "starting_structure": "a calculated one from the Alexandria database"}, "values": {"mean_charges_e": {"Sr": 1.48, "As": -1.1, "H": -0.37}, "mean_basin_volumes_Å3": {"Sr": 20.2, "As": 39.0, "H": 8.0}}, "ground_state": {"method": "r²SCAN", "program": "our DFT code", "energy_above_hull_meV_per_atom": 0, "magnetic_order": "none"}, "notes_on_the_results": {"notes": ["The remaining notes are on the crystal's structure and ground state.", "At its size, the gap in r²SCAN is typically 20 to 40% too narrow, by our tests, and can be under half the real one."]}, "run_times": {"this_property": ["Our DFT code, r²SCAN single point with Bader charges (6 atoms, 280 k-points): 6 s on 4 vCPUs (AMD EPYC)."]}}